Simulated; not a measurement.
{"formula": "C9H19ClN2O2S2Si", "space_group": "Pc", "property": "spin–orbit splittings at the band edges", "method": {"name": "r²SCAN with spin–orbit coupling", "program": "dft", "known_error": "In our tests on 11 semiconductors with no atom heavier than tellurium, r²SCAN's split-off energies were typically 5% under the measured ones (in Carrier and Wei, arXiv:cond-mat/0403409), while its gaps are usually too narrow, and its spin splittings have had only one test against measurement (Sakano et al., arXiv:1205.3005)."}, "notes": ["The bands, and so the gap, were made self-consistent with spin–orbit coupling, with no atom moved.", "The remaining notes are on the crystal's structure and ground state.", "In a crystal of molecules, the gap in r²SCAN+rVV10 was typically 35 to 45% narrower than by G₀W₀ in our tests."], "values": {"r²SCAN_gap_without_the_coupling_eV": 3.85, "r²SCAN_gap_with_the_coupling_eV": 3.84, "valence_top_at": "Γ", "conduction_bottom_at": "Γ", "valence_spin_splitting_meV": 1, "valence_spin_splitting_coefficient_α_eV_Å": "under 0.05", "conduction_spin_splitting_meV": 0, "conduction_spin_splitting_coefficient_α_eV_Å": "under 0.05"}, "structure": {"cell": {"a": 7.861, "b": 9.21, "c": 12.449, "beta": 127.83}, "sites": [["N", "2a", 0.0071, 0.1456, 0.0055], ["N", "2a", 0.1886, 0.2661, 0.3068], ["H", "2a", 0.0119, 0.4355, 0.3101], ["H", "2a", 0.049, 0.0861, 0.3253], ["H", "2a", 0.0991, 0.1853, 0.8823], ["H", "2a", 0.2036, 0.0241, 0.6318], ["H", "2a", 0.1984, 0.3123, 0.0151], ["H", "2a", 0.2876, 0.1506, 0.4831], ["H", "2a", 0.3131, 0.1348, 0.0538], ["H", "2a", 0.3067, 0.0526, 0.3691], ["H", "2a", 0.3042, 0.4211, 0.5564], ["H", "2a", 0.5215, 0.4675, 0.1002], ["H", "2a", 0.5577, 0.3416, 0.6227], ["H", "2a", 0.5571, 0.1657, 0.3219], ["H", "2a", 0.586, 0.0608, 0.8654], ["H", "2a", 0.6032, 0.1894, 0.4802], ["H", "2a", 0.6847, 0.1177, 0.0306], ["H", "2a", 0.8629, 0.2769, 0.2198], ["H", "2a", 0.9575, 0.0795, 0.4762], ["H", "2a", 0.9582, 0.0087, 0.6096], ["H", "2a", 0.9463, 0.4014, 0.1491], ["Si", "2a", 0.5578, 0.4477, 0.8035], ["C", "2a", 0.0322, 0.0004, 0.559], ["C", "2a", 0.1652, 0.1977, 0.9887], ["C", "2a", 0.2098, 0.1309, 0.3756], ["C", "2a", 0.3497, 0.3206, 0.3142], ["C", "2a", 0.4788, 0.435, 0.6291], ["C", "2a", 0.5631, 0.2456, 0.39], ["C", "2a", 0.6395, 0.155, 0.9325], ["C", "2a", 0.824, 0.2162, 0.9424], ["C", "2a", 0.9894, 0.35, 0.2415], ["O", "2a", 0.3238, 0.4399, 0.2533], ["O", "2a", 0.8038, 0.3381, 0.8864], ["S", "2a", 0.4252, 0.2866, 0.8594], ["S", "2a", 0.7689, 0.3792, 0.4392], ["Cl", "2a", 0.6688, 0.0057, 0.6946]], "relaxed_in": "r²SCAN+rVV10", "starting_structure": "a measured one from the Crystallography Open Database"}, "ground_state": {"method": "r²SCAN+rVV10", "program": "dft", "energy_above_hull_meV_per_atom": 190, "magnetic_order": "none"}, "notes_on_the_results": {"notes": ["Without the coupling, neither edge is a threefold level that lies clear of the other bands, so no split-off energy is given.", "Spins at the valence edge: the band's two branches lie 1.3 meV apart. The edge lies 0.084 Å⁻¹ from Γ, where time reversal makes them meet, and under 1 meV higher than the band there. Near Γ they have no splitting that is linear in k, or one with a coefficient under 0.05 eV Å. The fit gives about 0.024, which is too small to be resolved here.", "Spins at the conduction edge: the band's two branches lie within 1 meV of each other. Near Γ they have no splitting that is linear in k, or one with a coefficient under 0.05 eV Å."]}, "run_times": {"this_property": ["r²SCAN single point, 2 runs (72 atoms): 12 s (16 k-points) and 52 s (54 k-points) on 16 vCPUs (Intel Xeon).", "r²SCAN single point with band energies, 2 runs (72 atoms, 16 k-points): 51 s (bands at 32 k-points) and 64 s (bands at 59 k-points) on 16 vCPUs (Intel Xeon).", "r²SCAN+SOC single point with band energies (72 atoms, 16 k-points, with a search for the band edges over many further k-points): 2.5 min on 16 vCPUs (AMD EPYC).", "Together these used 88 vCPU-minutes."]}}